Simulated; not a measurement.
{"formula": "Cu2FeAsO6", "space_group": "P1", "property": "orbital make-up of the electronic states", "method": {"name": "r²SCAN+U (U = 3 eV on Cu and 2.5 eV on Fe), with Löwdin's projections of the states", "program": "our DFT code", "known_error": "In our tests on eleven compounds of Cr to Ni, VASP's U, which acts on other orbitals than our DFT code's, gave the d states 1 to 9 points more of the valence edge, in one made the lowest empty state another band's, and moved the d states' centre up by up to 0.4 eV and the anion's p down by up to 0.6 in the five where those were compared, while another choice of orbitals often changes a share by 10 to 60% of itself."}, "notes": ["Our DFT code projects the states on free atoms' orbitals, made orthogonal by Löwdin's method, and our own script averages over energy, so counts and shares are approximate.", "A shell's centre is the mean energy of the middle 80% of its filled states, over all its element's atoms, and its marks are the means around their 10% and 90% points. Its count includes its share of the bonds, so a formally empty shell has one too.", "What a shell has below the lowest energy that is counted, as in the 2s bands of N, O and F, is left out, so its count can be short.", "Energies are from the valence-band top, and states are counted down to −12 eV, or −17 for As 4s. A shell may have gaps between its marks, so its centre is a mean and needn't be a level. Weight in a distant band can pull a mark far out, and the centre too.", "The U lowers the filled states of the shell that it acts on and raises the empty ones, so these figures depend on its size.", "The shares of the highest filled and the lowest empty state are means over any states that are degenerate with them. Those within 0.3 eV can differ, since a flatter band nearby can outweigh that state.", "The rest of the states lies in shells that aren't named, such as most elements' outer s, or in no orbital, as between the atoms. Most metals' empty p shells aren't projected on, so their neighbours' counts and shares take in part of that weight.", "The remaining notes are on the crystal's structure and ground state.", "In our tests on ten oxides and oxychlorides of divalent Cu, the gap in r²SCAN with a U missed measured ones by 0.4 eV on average, and was from 1.0 too narrow to 0.4 too wide.", "r²SCAN+U can choose the wrong magnetic order, or give one to a crystal that really has none.", "Where Cu is beyond divalent, the gap and the moments can be false: r²SCAN with a U gave both to LaCuO₃, whose films are paramagnetic metals (Wang et al., arXiv:2504.07369, 2025).", "With a U, an order of the d orbitals can distort a crystal far more than it really does."], "caution": "The crystal's structure or ground state is in some doubt; see the notes after the results.", "structure": {"cell": {"a": 4.965, "b": 5.066, "c": 5.272, "alpha": 63.8, "beta": 62.14, "gamma": 60.75}, "sites": [["Cu", "1a", 0, 0, 0], ["Cu", "1a", 0.4887, 0.5007, 0.5212], ["Fe", "1a", 0.2089, 0.2153, 0.3726], ["As", "1a", 0.6966, 0.7047, 0.8996], ["O", "1a", 0.0554, 0.8105, 0.6878], ["O", "1a", 0.3335, 0.587, 0.1927], ["O", "1a", 0.4192, 0.0472, 0.715], ["O", "1a", 0.5971, 0.9346, 0.1558], ["O", "1a", 0.7927, 0.4565, 0.6856], ["O", "1a", 0.9066, 0.3465, 0.1673]], "relaxed_in": "r²SCAN+U (U = 3 eV on Cu and 2.5 eV on Fe)", "starting_structure": "a calculated one from the Alexandria database"}, "values": {"filled_shells": {"Cu 3d": {"electrons_per_atom": 9.2, "centre_eV": -3.54, "lower_mark_eV": -5.8, "upper_mark_eV": -1.3}, "Fe 3d": {"electrons_per_atom": 5.7, "centre_eV": -6.27, "lower_mark_eV": -7.7, "upper_mark_eV": -2.4}, "As 4s": {"electrons_per_atom": 0.7, "centre_eV": -10.18, "lower_mark_eV": -10.6, "upper_mark_eV": -6.2}, "As 4p": {"electrons_per_atom": 1.1, "centre_eV": -6.27, "lower_mark_eV": -7.7, "upper_mark_eV": -3.3}, "O 2p": {"electrons_per_atom": 5.1, "centre_eV": -3.51, "lower_mark_eV": -7.1, "upper_mark_eV": -0.9}}, "shares_within_0.3_eV_of_the_valence_band_top_percent": {"O 2p": 62, "Cu 3d": 33, "Fe 3d": 3, "the rest": 2}, "shares_within_0.3_eV_of_the_conduction_band_bottom_percent": {"Cu 3d": 62, "O 2p": 23, "Fe 3d": 10, "the rest": 4}, "shares_of_the_highest_filled_state_percent": {"O 2p": 64, "Cu 3d": 30, "Fe 3d": 4, "the rest": 2}, "shares_of_the_lowest_empty_state_percent": {"Cu 3d": 61, "O 2p": 17, "Fe 3d": 16, "As 4s": 1, "the rest": 4}}, "ground_state": {"method": "r²SCAN+U", "program": "our DFT code", "energy_above_hull_meV_per_atom": 101, "magnetic_order": "antiferromagnetic"}, "notes_on_the_results": {"notes": ["The remaining notes are on the crystal's structure and ground state.", "The crystal's relaxation began in space group R3 with 10 atoms in the primitive cell, and didn't keep that symmetry.", "The electrons with a U may settle in several states, and this is the lowest that a search found in this cell."]}, "run_times": {"this_property": ["Our DFT code, r²SCAN+U single point with density of states (20 atoms, 100 k-points, 968-point k-mesh for the density of states, spin-polarised): 3.6 min on 16 vCPUs (AMD EPYC)."]}}